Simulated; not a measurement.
{"formula": "BaSr3Ti4O12", "space_group": "I4mm", "property": "vacancy", "of": {"defect": "O vacancy", "site": ["O", "8c", 0.2472, 0.2472, 0.5089], "charge": 0}, "method": {"name": "r²SCAN supercell, relaxed in a fixed cell", "program": "dft", "known_error": "In 25 pure metals the vacancy's energy was 0.3 eV from the measured one on average and up to 1.1 eV off, and O's in twelve oxides 0.8 eV and up to 1.9; no alloy or metallic compound was checked, and of magnetic compounds only two oxides, whose O vacancies were 0.3 and 0.9 eV too high."}, "notes": ["It is in a supercell of 80 atoms that repeats every 11.1 Å.", "In the compound the chemical potential of O is at most its element's, and wherever it is lower, the vacancy costs less by as much.", "This functional tends to spread electrons that may really be localised, with a distortion and a deep level, and no starting structure was made to localise one.", "Only the neutral defect was calculated, though in a crystal with a gap a charged one may cost less.", "An element's sites are numbered in the order in which the structure lists them.", "The remaining notes are on the crystal's structure and ground state.", "The gap in r²SCAN is typically 20 to 30% too narrow, by our tests."], "caution": "Some of these results are doubtful; see the notes after them.", "structure": {"cell": {"a": 7.844, "c": 7.927}, "sites": [["Ba", "2a", 0, 0, 0.0004], ["Sr", "2a", 0, 0, 0.4955], ["Sr", "4b", 0, 0.5, 0.4962], ["Ti", "8c", 0.2497, 0.2497, 0.744], ["O", "8c", 0.2472, 0.2472, 0.5089], ["O", "8d", 0.2512, 0, 0.2589], ["O", "8d", 0.2527, 0, 0.7565]], "relaxed_in": "r²SCAN", "starting_structure": "an ordered model of a disordered alloy, made by putting other elements into a structure from the Materials Project or the Crystallography Open Database and relaxing it with the learned potential PET-OMat"}, "values": {"formation_energy_with_its_atom_put_in_its_element_eV": 5.12, "the_same_with_no_atom_moved_eV": 6.52, "element_as": "O₂ molecules", "change_of_net_moment_muB": 0.0}, "ground_state": {"method": "r²SCAN", "program": "dft", "energy_above_hull_meV_per_atom": 5, "magnetic_order": "none"}, "notes_on_the_results": {"notes": ["Of the sites that DFT relaxed, the cheapest is O1.", "Relaxing moves the nearest atoms: 2 Ti by 0.10 to 0.31 Å outwards.", "The crystal's gap in r²SCAN is 2.26 eV, and the vacancy leaves 2.0 electrons in the conduction band or near it. Electrons or holes crowd the band of so small a cell, and an estimate of that, 0.27 eV, has been taken off the energy. Even so, the vacancy's energy can lie 0.5 eV from a lone one's.", "A learned potential (PET-OMat) gave DFT its first guesses, and found no other low minimum by pushing the atoms around this vacancy. From the undistorted crystal, DFT reached the same energy. Also relaxed: O2, 0.05 eV higher (its largest move is Ti's 0.20 Å and its highest filled level lies about 2.4 eV above the valence band); O3, 0.05 eV higher (its largest move is Ti's 0.22 Å and its highest filled level lies about 2.4 eV above the valence band)."]}, "run_times": {"this_property": ["The learned potential PET-OMat, relaxations of a supercell with a vacancy (79 atoms, 3 defect positions): 80 s on 16 vCPUs (AMD EPYC).", "r²SCAN relaxation in a fixed cell, 5 runs (2×2×2 k-mesh): from 30 s (79 atoms, 6 steps) to 52 s (79 atoms, 11 steps) on 16 vCPUs (AMD EPYC), summing to 3.2 min.", "r²SCAN single point, 15 runs: from 18 s (79 atoms, 2×2×2 k-mesh) to 50 s (79 atoms, 2×2×2 k-mesh, spin-polarised) on 16 vCPUs (AMD EPYC), summing to 8.6 min.", "r²SCAN single point, 2 runs (20 atoms): 15 s (4×4×4 k-mesh) and 15 s (32 k-points) on 4 vCPUs (AMD EPYC).", "Together these used 3.5 vCPU-hours.", "Its runs, timed or not, include those on the perfect crystal, but not any shared ones behind its element's energy."]}}